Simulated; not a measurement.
{"formula": "BaSrPd2In4", "space_group": "Amm2", "property": "orbital make-up of the electronic states", "method": {"name": "r²SCAN, with Löwdin's projections of the states", "program": "our DFT code", "known_error": "In our tests on 61 crystals, our DFT code and VASP agreed within 0.05 eV on a centre and 1 point on a share nine times in ten, but another choice of orbitals often changes a share by 10 to 60% of itself, and typically moves a centre by 0.1 eV, or by 0.3 for an early metal's d and 0.7 for a metal's p."}, "notes": ["Our DFT code projects the states on free atoms' orbitals, made orthogonal by Löwdin's method, and our own script averages over energy, so counts and shares are approximate.", "A shell's centre is the mean energy of the middle 80% of its filled states, over all its element's atoms, and its marks are the means around their 10% and 90% points. Its count includes its share of the bonds, so a formally empty shell has one too.", "Energies are from the Fermi level, and states are counted down to −12 eV, or −17 for Ba 5p, In 5s and In 5p. A shell may have gaps between its marks, so its centre is a mean and needn't be a level. Weight in a distant band can pull a mark far out, and the centre too.", "Densities of states are of both spins, and are converged to about 5%, except beside narrow peaks and in dips. Those at the Fermi level are averaged over about 0.1 eV, so beside a steep edge they take in its tail.", "The rest of the states lies in shells that aren't named, such as most elements' outer s, or in no orbital, as between the atoms. Most metals' empty p shells aren't projected on, so their neighbours' counts and shares take in part of that weight.", "The empty d shells of Ba and Sr are projected on for the shares, and not for the counts.", "The d shells of Ba and Sr are wide enough to take in part of the neighbours' states, so their weight at the Fermi level can be too high.", "These states are calculated without spin–orbit coupling, which would split Ba 5p and In 5p."], "values": {"filled_shells": {"Ba 5p": {"electrons_per_atom": 5.9, "centre_eV": -13.85, "lower_mark_eV": -14.0, "upper_mark_eV": -13.1}, "Pd 4d": {"electrons_per_atom": 9.4, "centre_eV": -3.14, "lower_mark_eV": -4.1, "upper_mark_eV": -2.1}, "In 5s": {"electrons_per_atom": 1.3, "centre_eV": -5.52, "lower_mark_eV": -7.7, "upper_mark_eV": -1.6}, "In 5p": {"electrons_per_atom": 2.3, "centre_eV": -2.46, "lower_mark_eV": -6.3, "upper_mark_eV": -0.4}}, "states_at_the_fermi_level_per_eV_per_atom": 0.39, "mean_states_per_eV_per_atom_in_ranges_from_the_fermi_level": {"−1.5 to 0 eV": 0.45, "−0.3 to 0 eV": 0.38, "0 to 0.3 eV": 0.4, "0 to 1.5 eV": 0.42}, "shares_at_the_fermi_level_percent": {"In 5p": 55, "Ba 5d": 11, "Pd 4d": 10, "Sr 4d": 9, "In 5s": 7, "the rest": 7}, "states_at_the_fermi_level_per_eV_per_atom_of_its_element": {"Ba 5d": 0.34, "Sr 4d": 0.28, "Pd 4d": 0.15, "In 5s": 0.057, "In 5p": 0.43}}, "structure": {"cell": {"a": 8.04, "b": 4.56, "c": 11.341}, "sites": [["Ba", "2a", 0, 0, 0], ["Sr", "2b", 0.5, 0, 0.1068], ["Pd", "2a", 0, 0, 0.275], ["Pd", "2b", 0.5, 0, 0.8314], ["In", "4c", 0.1988, 0, 0.714], ["In", "4c", 0.3102, 0, 0.3918]], "relaxed_in": "r²SCAN", "starting_structure": "a calculated one from the Open Quantum Materials Database"}, "ground_state": {"method": "r²SCAN", "program": "our DFT code", "energy_above_hull_meV_per_atom": 8, "magnetic_order": "none"}, "notes_on_the_results": {"notes": ["Within 1.5 eV of the Fermi level the density of states, per eV and atom and averaged over about 0.1 eV, is highest (0.59) at −1.05 eV. Within 1.5 eV of the Fermi level it is lowest (0.34) at +1.00 eV."]}, "run_times": {"this_property": ["Our DFT code, r²SCAN single point with density of states, 2 runs (8 atoms, 405 k-points, 2,048-point k-mesh for the density of states): 58 to 63 s each on 16 vCPUs (AMD EPYC).", "Of these, the runs added for the analysis of the shells (methods run: r²SCAN) used 15 vCPU-minutes.", "Of these, the runs added for the analysis of the Fermi level (methods run: r²SCAN) used 17 vCPU-minutes.", "A calculation may also rest on runs that weren't added for it."]}}